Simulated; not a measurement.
{"material": "amorphous SiO₂/largely crystalline HfO₂ with an oxide layer of 75% Sr and 25% Li", "family": "dipole layers between amorphous silica and largely crystalline hafnia", "design": {"dopant": "Sr", "codopant": "Li", "share": 25}, "added_cations_1e14_per_cm2": {"Li": 1.81, "Sr": 5.44}, "method": "Learned potentials made this structure. NEP89 quenched the two films, and PET-MAD relaxed them, and then, with every mass set to 25 u, melted the middle of the stack at 5000 K, held it at 3200 K for 4.5 ps, cooled it to 1400 K in 9 ps and then to 100 K, and relaxed it. r²SCAN at 500 eV (PAW, Γ point, dipole correction) then relaxed it for up to 12 steps, towards 0.12 eV/Å. Atoms tagged 0 stayed where the potentials put them, and those tagged 2 moved as one body. The undoped stacks' and crystalline oxides' values were calculated beforehand in the DFT code, with the same PAW files. A threshold shift is the vacuum step of a blank, which is the same stack with a layer of HfO₂, less this stack's.", "check_against_measurements": "This method missed its check: for six elements, differences between mean shifts were 0.32 V off, where 0.25 was allowed and predicting no change gives 0.44. That supports a large change's direction, and not its size. The other quantities are unchecked. No measured shift was compared for Li. Measured with Sr alone, in other stacks: the most negative of five caps of unknown dose (Kirsch et al., Applied Physics Letters, 2008), whose shifts were 0.25 to 0.6 V in size (Sivasubramani et al., VLSI Symposium 2007).", "limits": "There is no silicon channel, gate metal or fixed charge, and the layer was put at the interface by hand. The potentials have no explicit long-range electrostatics. PET-MAD's energies favour large dipoles more than r²SCAN's do, so it probably exaggerates differences between layers. The slab's free faces can set its gap. The melt's height is fixed by an assumed volume for each oxide, which the added thickness mostly repeats.", "note": "This is one small glass. Its step scatters from glass to glass by 0.6 to 1.2 V, depending on the layer, so only the mean of many is a prediction. A state's shares are as the DFT code divides it among the atoms, and another division would give other shares.", "zero_of_the_shifts": "The blank only adds HfO₂ to HfO₂, which should shift nothing, yet its vacuum step lies 0.26 ± 0.05 V from that of the stack with no layer, for an unknown cause. So the zero of these shifts is unsure by about that much, and those from the blank were mostly more negative than the measured ones.", "threshold_shift_of_all_cells_V": {"mean": -1.219, "standard_error": 0.075, "cells": 128, "mean_from_the_stack_with_no_layer": -0.954}, "r2SCAN": {"vacuum_step_hafnia_less_silica_eV": -1.057, "slab_gap_eV": 4.299, "highest_filled_state_shares": {"O": 0.94, "Si": 0.0, "Hf": 0.05, "Sr": 0.0, "Li": 0.0}, "lowest_empty_state_shares": {"O": 0.42, "Si": 0.01, "Hf": 0.56, "Sr": 0.01, "Li": 0.0}, "threshold_shift_V": -0.536, "largest_force_left_eV_per_angstrom": 0.104, "dopants": {"Li": {"effective_coordination_number": 1.92, "oxygen_bond_angstrom": 1.899, "share_of_its_oxygens_on_Si": 1.0, "share_of_its_oxygens_on_Hf": 0.0}, "Sr": {"effective_coordination_number": 4.69, "oxygen_bond_angstrom": 2.504, "share_of_its_oxygens_on_Si": 0.59, "share_of_its_oxygens_on_Hf": 0.55}}, "Si_O_Si_bridges": 40, "oxygens_on_one_Si": 16, "O_O_bonds": 0}, "structure_from_the_learned_potentials": {"cell_angstrom": [10.5, 10.5, 29.0], "elements": "O O O Si O Si O Si O O O Si Si O Si O Si O O Si O O O Si Si O O O Si Si O Si O Si O Si O Si O Si O O Si O Si O O O O Si O O O O O O O O O O Si O Si O Si O O O O O Si O O O O O Hf O Hf Hf Hf Hf O O O O Hf O O Hf O O Hf O O Hf O O Hf O O O Hf O O O O Hf O Hf Hf O O O Hf O Hf O Hf O Hf O O Hf O O O O O O O O O O Hf Hf O Hf O Hf O O Hf O Sr Sr O Sr O O Sr O O O Sr O Li Sr Li", "tags": "000101100101110000010110110111000110101010011011010010101100001101010001111121112211212122222212221121112121221222111212111222212112112122122112111111111111111", "positions_angstrom": [[5.747, 2.725, 7.805], [1.735, 3.892, 5.836], [0.318, 4.396, 7.983], [6.37, 2.957, 9.269], [6.294, 5.914, 7.665], [4.428, 9.912, 14.88], [1.515, 3.853, 10.294], [0.259, 4.372, 6.356], [9.318, 0.576, 5.575], [3.325, 8.963, 14.161], [5.131, 6.697, 5.569], [9.147, 7.77, 13.748], [0.607, 4.938, 9.533], [9.03, 10.074, 16.425], [8.843, 1.992, 6.235], [10.344, 5.91, 5.952], [7.461, 5.685, 8.767], [9.013, 8.357, 6.215], [1.593, 8.544, 7.939], [6.183, 5.065, 11.17], [6.5, 4.325, 5.614], [5.09, 5.5, 12.206], [0.112, 8.388, 13.688], [5.953, 2.95, 6.216], [1.575, 7.961, 9.473], [7.623, 7.525, 17.598], [3.918, 0.04, 8.802], [9.721, 5.255, 10.403], [9.078, 5.211, 11.959], [4.315, 8.989, 9.184], [9.634, 3.344, 5.745], [9.035, 6.769, 6.417], [1.346, 0.962, 8.607], [8.791, 1.092, 15.909], [4.616, 0.988, 11.553], [6.416, 5.857, 6.036], [0.568, 8.649, 10.472], [2.049, 9.017, 6.456], [7.211, 0.166, 11.936], [10.226, 0.905, 8.638], [7.568, 4.509, 11.833], [4.352, 7.884, 7.908], [3.193, 3.701, 6.565], [1.44, 6.349, 9.367], [7.766, 6.491, 16.241], [0.735, 9.336, 5.599], [3.102, 8.376, 10.113], [5.294, 9.131, 16.002], [9.304, 1.963, 7.804], [5.923, 0.396, 10.878], [8.743, 6.346, 7.989], [9.842, 10.011, 7.911], [1.882, 1.407, 13.52], [4.4, 3.028, 5.651], [6.771, 6.25, 10.138], [3.531, 5.275, 7.046], [5.381, 3.825, 10.286], [3.921, 0.875, 15.284], [7.236, 1.981, 5.9], [2.794, 10.474, 6.564], [9.833, 9.723, 6.311], [7.792, 6.409, 5.461], [7.195, 10.303, 13.531], [7.748, 0.916, 14.592], [3.943, 6.858, 6.672], [9.861, 0.895, 10.191], [7.516, 4.09, 9.084], [8.794, 6.736, 12.539], [2.828, 7.73, 5.858], [3.059, 2.506, 7.687], [2.815, 0.906, 7.916], [6.63, 1.484, 9.848], [3.424, 6.101, 14.911], [10.194, 1.658, 15.357], [0.43, 5.193, 17.709], [1.791, 0.09, 19.466], [0.453, 5.578, 23.108], [2.542, 2.765, 16.544], [7.58, 1.375, 19.398], [9.102, 9.138, 18.15], [2.204, 8.242, 22.004], [7.452, 5.578, 23.108], [5.816, 5.409, 19.413], [0.424, 8.086, 17.91], [7.453, 6.831, 21.525], [2.188, 7.935, 19.876], [9.202, 8.242, 22.006], [6.012, 2.426, 19.499], [7.45, 4.107, 21.721], [5.699, 2.991, 22.01], [0.451, 9.357, 21.721], [9.201, 4.43, 23.536], [7.454, 0.326, 23.114], [7.45, 1.58, 21.533], [9.104, 2.762, 19.802], [0.452, 0.325, 23.115], [5.707, 9.679, 23.536], [2.202, 4.428, 23.538], [0.513, 1.49, 19.514], [4.203, 10.27, 18.284], [7.455, 9.359, 21.717], [5.752, 7.941, 19.805], [7.407, 6.481, 19.529], [5.158, 3.59, 15.371], [5.697, 1.623, 23.487], [8.934, 7.027, 15.241], [2.2, 6.871, 23.476], [0.459, 6.638, 19.381], [5.702, 6.873, 23.478], [3.951, 5.578, 23.106], [2.426, 9.272, 18.276], [3.949, 4.105, 21.718], [9.2, 9.677, 23.539], [9.204, 1.621, 23.487], [4.684, 5.282, 16.054], [8.069, 5.056, 16.894], [3.993, 6.324, 19.434], [2.2, 1.618, 23.489], [9.282, 3.919, 18.013], [5.7, 4.432, 23.532], [1.697, 1.28, 15.507], [3.855, 4.779, 17.836], [1.776, 10.016, 16.496], [2.2, 2.988, 22.013], [0.452, 6.83, 21.523], [3.952, 6.831, 21.523], [2.205, 9.676, 23.534], [9.474, 0.18, 19.296], [9.204, 6.871, 23.48], [9.135, 7.926, 19.874], [2.139, 5.473, 19.589], [0.452, 1.578, 21.531], [9.12, 5.391, 19.447], [0.334, 2.621, 17.851], [9.2, 2.99, 22.012], [1.996, 3.933, 18.142], [3.949, 1.579, 21.531], [5.705, 8.242, 22.004], [8.185, 2.035, 17.194], [3.954, 0.325, 23.114], [3.957, 9.358, 21.72], [3.882, 7.582, 17.851], [5.55, 8.945, 17.967], [0.452, 4.105, 21.721], [4.846, 2.098, 17.309], [1.901, 9.658, 12.29], [5.631, 9.386, 10.109], [0.248, 2.443, 11.939], [6.303, 6.466, 15.574], [7.912, 8.857, 13.692], [1.555, 7.576, 15.439], [5.605, 10.059, 13.727], [9.987, 4.359, 12.908], [2.058, 2.855, 19.822], [5.201, 7.377, 13.523], [7.124, 10.099, 18.495], [9.486, 9.547, 10.324], [4.264, 2.56, 13.375], [3.299, 3.726, 9.846]]}, "structure_after_r2SCAN": {"cell_angstrom": [10.5, 10.5, 29.0], "elements": "O O O Si O Si O Si O O O Si Si O Si O Si O O Si O O O Si Si O O O Si Si O Si O Si O Si O Si O Si O O Si O Si O O O O Si O O O O O O O O O O Si O Si O Si O O O O O Si O O O O O Hf O Hf Hf Hf Hf O O O O Hf O O Hf O O Hf O O Hf O O Hf O O O Hf O O O O Hf O Hf Hf O O O Hf O Hf O Hf O Hf O O Hf O O O O O O O O O O Hf Hf O Hf O Hf O O Hf O Sr Sr O Sr O O Sr O O O Sr O Li Sr Li", "tags": "000101100101110000010110110111000110101010011011010010101100001101010001111121112211212122222212221121112121221222111212111222212112112122122112111111111111111", "positions_angstrom": [[5.747, 2.725, 7.805], [1.735, 3.892, 5.836], [0.318, 4.396, 7.983], [6.424, 2.902, 9.242], [6.294, 5.914, 7.665], [4.348, 9.695, 14.621], [1.568, 3.814, 10.284], [0.259, 4.372, 6.356], [9.318, 0.576, 5.575], [3.256, 8.741, 13.895], [5.131, 6.697, 5.569], [9.101, 7.689, 13.582], [0.668, 4.896, 9.518], [9.003, 9.839, 16.165], [8.843, 1.992, 6.235], [10.344, 5.91, 5.952], [7.461, 5.685, 8.767], [9.013, 8.357, 6.215], [1.593, 8.544, 7.939], [6.26, 4.914, 11.162], [6.5, 4.325, 5.614], [5.151, 5.259, 12.21], [0.053, 8.33, 13.512], [5.953, 2.95, 6.216], [1.565, 7.913, 9.44], [7.596, 7.214, 17.314], [3.918, 0.04, 8.802], [9.769, 5.19, 10.353], [9.132, 5.179, 11.897], [4.298, 8.983, 9.166], [9.634, 3.344, 5.745], [9.035, 6.769, 6.417], [1.346, 0.962, 8.607], [8.728, 0.857, 15.673], [4.72, 1.027, 11.441], [6.416, 5.857, 6.036], [0.493, 8.56, 10.394], [2.049, 9.017, 6.456], [7.262, 0.044, 11.796], [10.226, 0.905, 8.638], [7.672, 4.374, 11.785], [4.352, 7.884, 7.908], [3.193, 3.701, 6.565], [1.508, 6.301, 9.338], [7.768, 6.213, 15.952], [0.735, 9.336, 5.599], [3.077, 8.369, 10.093], [5.224, 8.853, 15.699], [9.304, 1.963, 7.804], [5.981, 0.356, 10.769], [8.743, 6.346, 7.989], [9.842, 10.011, 7.911], [1.827, 1.277, 13.328], [4.4, 3.028, 5.651], [6.768, 6.177, 10.168], [3.531, 5.275, 7.046], [5.43, 3.709, 10.278], [3.846, 0.641, 15.058], [7.236, 1.981, 5.9], [2.794, 10.474, 6.564], [9.833, 9.723, 6.311], [7.792, 6.409, 5.461], [7.112, 10.145, 13.365], [7.612, 0.752, 14.44], [3.943, 6.858, 6.672], [9.865, 0.863, 10.189], [7.516, 4.09, 9.084], [8.737, 6.709, 12.338], [2.828, 7.73, 5.858], [3.059, 2.506, 7.687], [2.815, 0.906, 7.916], [6.743, 1.411, 9.738], [3.42, 5.807, 14.675], [10.1, 1.442, 15.066], [0.377, 4.861, 17.427], [1.686, -0.3, 19.139], [0.405, 5.169, 22.794], [2.492, 2.513, 16.245], [7.524, 1.035, 19.104], [9.065, 8.811, 17.84], [2.156, 7.833, 21.689], [7.404, 5.169, 22.794], [5.785, 5.081, 18.963], [0.38, 7.749, 17.588], [7.406, 6.422, 21.21], [2.156, 7.558, 19.541], [9.154, 7.832, 21.692], [5.954, 2.087, 19.273], [7.403, 3.698, 21.406], [5.651, 2.582, 21.696], [0.404, 8.948, 21.406], [9.153, 4.021, 23.221], [7.406, -0.083, 22.8], [7.402, 1.171, 21.218], [9.07, 2.406, 19.503], [0.404, -0.084, 22.8], [5.659, 9.27, 23.222], [2.154, 4.019, 23.224], [0.446, 1.129, 19.203], [4.144, 9.912, 18.005], [7.407, 8.95, 21.403], [5.692, 7.579, 19.497], [7.364, 6.144, 19.21], [5.163, 3.372, 15.233], [5.649, 1.214, 23.172], [8.939, 6.844, 15.015], [2.152, 6.462, 23.162], [0.404, 6.287, 19.065], [5.654, 6.464, 23.164], [3.903, 5.169, 22.792], [2.365, 8.919, 17.95], [3.901, 3.696, 21.404], [9.152, 9.268, 23.224], [9.156, 1.212, 23.172], [4.671, 5.068, 15.875], [8.106, 4.76, 16.535], [3.929, 5.972, 19.124], [2.152, 1.209, 23.175], [9.231, 3.583, 17.702], [5.652, 4.024, 23.218], [1.614, 1.033, 15.285], [3.764, 4.449, 17.585], [1.724, 9.72, 16.202], [2.152, 2.579, 21.699], [0.404, 6.421, 21.209], [3.904, 6.422, 21.209], [2.157, 9.267, 23.219], [9.393, -0.174, 19.023], [9.157, 6.462, 23.166], [9.102, 7.57, 19.557], [2.071, 5.111, 19.329], [0.404, 1.169, 21.217], [9.051, 5.028, 19.144], [0.289, 2.267, 17.536], [9.152, 2.581, 21.698], [1.927, 3.604, 17.877], [3.901, 1.17, 21.217], [5.657, 7.833, 21.69], [8.123, 1.765, 16.965], [3.906, -0.084, 22.8], [3.909, 8.949, 21.406], [3.857, 7.213, 17.51], [5.494, 8.611, 17.664], [0.404, 3.696, 21.407], [4.774, 1.827, 17.092], [1.802, 9.595, 12.143], [5.643, 9.348, 10.039], [0.162, 2.429, 11.936], [6.301, 6.206, 15.305], [7.83, 8.716, 13.586], [1.499, 7.244, 15.11], [5.524, 9.871, 13.468], [10.104, 4.468, 12.903], [2.012, 2.46, 19.51], [5.186, 7.221, 13.358], [7.058, 9.772, 18.186], [9.431, 9.519, 10.278], [4.156, 2.527, 13.247], [3.382, 3.73, 9.907]]}, "run_times": ["melt and quench of 2 cells with the learned potential PET-MAD, 64 runs (159 atoms): 2,457 to 6,247 s each on 4 vCPUs (AMD EPYC, Intel Xeon).", "r²SCAN relaxation, 128 runs (159 atoms): 148 to 805 s each on 16 vCPUs (AMD EPYC, Intel Xeon).", "HSE06 single point, 4 runs (159 atoms): 485 to 818 s each on 16 vCPUs (AMD EPYC, Intel Xeon)."]}